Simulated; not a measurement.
{"formula": "LaY2AcSe4", "space_group": "P2/m", "property": "plasma frequency and Fermi velocity", "method": {"name": "r²SCAN+rVV10", "program": "The DFT code and BoltzTraP2 26.3.1", "known_error": "In our tests on 28 metals, its plasma frequencies missed the measured ones by 13% in the median and were mostly too high, most of all in the magnets Fe and FeSn, at 1.7 and 2.6 times the measured."}, "notes": ["BoltzTraP2 interpolated the bands from 5472 irreducible k-points. The sums over the Fermi surface are at 300 K, without spin–orbit coupling. The plasma frequency is Drude's, unscreened. All electrons are taken to have one mean free path λ, which isn't calculated. Correlations that make electrons heavier are left out."], "structure": {"cell": {"a": 7.182, "b": 4.153, "c": 7.497, "beta": 108.65}, "sites": [["La", "1a", 0, 0, 0], ["Y", "1f", 0, 0.5, 0.5], ["Y", "1g", 0.5, 0, 0.5], ["Ac", "1e", 0.5, 0.5, 0], ["Se", "2m", 0.2377, 0, 0.7231], ["Se", "2n", 0.2545, 0.5, 0.2739]], "relaxed_in": "r²SCAN+rVV10", "starting_structure": "a calculated one from the Alexandria database"}, "values": {"plasma_frequency_eV": 5.04, "rms_fermi_velocity_1e5_m_per_s": 7.48, "resistivity_times_mean_free_path_1e-16_ohm_m2": 15.2, "lowest_plasma_frequency_eV": 4.95, "highest_plasma_frequency_eV": 5.19, "resistivity_times_mean_free_path_along_best_axis_1e-16_ohm_m2": 14.3, "resistivity_times_mean_free_path_along_worst_axis_1e-16_ohm_m2": 15.8}, "ground_state": {"method": "r²SCAN+rVV10", "program": "dft", "energy_above_hull_meV_per_atom": 9, "magnetic_order": "none"}, "notes_on_the_results": {"notes": ["The plasma frequency is 5.19 eV at 7° from c, 4.96 along b and 4.95 at 7° from the normal to the bc plane, with a root mean square of 5.04. On their own k-mesh, these sums have 0.46 states per eV and atom at the Fermi level.", "The resistivity times λ is 14.3 × 10⁻¹⁶ Ω m² at 8° from the normal to the ab plane, 15.7 at 8° from a and 15.8 along b, with a harmonic mean of 15.2."]}, "run_times": {"this_property": ["r²SCAN+rVV10 single point with band energies, 11 runs (8 atoms, 240 k-points): from 29 s (bands at 285 k-points) to 2.6 min (bands at 2,005 k-points) on 16 vCPUs (Intel Xeon), summing to 14 min.", "BoltzTraP2, band interpolation and Boltzmann transport, 4 runs (8 atoms, 5 bands): from 6 s (109 irreducible k-points) to 27 s (2,005 irreducible k-points) on 4 vCPUs (AMD EPYC), summing to 45 s.", "BoltzTraP2, band interpolation and Boltzmann transport (8 atoms, 5 bands, 5,472 irreducible k-points): 89 s on 32 vCPUs (AMD EPYC).", "Together these used 4.6 vCPU-hours."]}}